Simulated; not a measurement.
{"material": "amorphous SiO₂/largely crystalline HfO₂ with an oxide layer of 75% Ce and 25% Ta", "family": "dipole layers between amorphous silica and largely crystalline hafnia", "design": {"dopant": "Ce", "codopant": "Ta", "share": 25}, "added_cations_1e14_per_cm2": {"Ce": 5.44, "Ta": 1.81}, "method": "Learned potentials made this structure. NEP89 quenched the two films, and PET-MAD relaxed them, and then, with every mass set to 25 u, melted the middle of the stack at 5000 K, held it at 3200 K for 4.5 ps, cooled it to 1400 K in 9 ps and then to 100 K, and relaxed it. r²SCAN at 500 eV (PAW, Γ point, dipole correction) then relaxed it for up to 12 steps, towards 0.12 eV/Å. Atoms tagged 0 stayed where the potentials put them, and those tagged 2 moved as one body. The undoped stacks' and crystalline oxides' values were calculated beforehand in the DFT code, with the same PAW files. A threshold shift is the vacuum step of a blank, which is the same stack with a layer of HfO₂, less this stack's.", "check_against_measurements": "This method missed its check: for six elements, differences between mean shifts were 0.32 V off, where 0.25 was allowed and predicting no change gives 0.44. That supports a large change's direction, and not its size. The other quantities are unchecked. No measured shift was compared for Ce.", "limits": "There is no silicon channel, gate metal or fixed charge, and the layer was put at the interface by hand. The potentials have no explicit long-range electrostatics. PET-MAD's energies favour large dipoles more than r²SCAN's do, so it probably exaggerates differences between layers. The slab's free faces can set its gap. The melt's height is fixed by an assumed volume for each oxide, which the added thickness mostly repeats.", "note": "This is one small glass. Its step scatters from glass to glass by 0.6 to 1.2 V, depending on the layer, so only the mean of many is a prediction. A state's shares are as the DFT code divides it among the atoms, and another division would give other shares.", "zero_of_the_shifts": "The blank only adds HfO₂ to HfO₂, which should shift nothing, yet its vacuum step lies 0.26 ± 0.05 V from that of the stack with no layer, for an unknown cause. So the zero of these shifts is unsure by about that much, and those from the blank were mostly more negative than the measured ones.", "threshold_shift_of_all_cells_V": {"mean": -0.373, "standard_error": 0.055, "cells": 120, "mean_from_the_stack_with_no_layer": -0.098}, "r2SCAN": {"vacuum_step_hafnia_less_silica_eV": -1.385, "slab_gap_eV": 1.595, "highest_filled_state_shares": {"O": 0.94, "Si": 0.0, "Hf": 0.03, "Ce": 0.03, "Ta": 0.0}, "lowest_empty_state_shares": {"O": 0.03, "Si": 0.0, "Hf": 0.0, "Ce": 0.96, "Ta": 0.0}, "threshold_shift_V": -0.406, "largest_force_left_eV_per_angstrom": 0.881, "dopants": {"Ce": {"effective_coordination_number": 5.41, "oxygen_bond_angstrom": 2.26, "share_of_its_oxygens_on_Si": 0.16, "share_of_its_oxygens_on_Hf": 0.56}, "Ta": {"effective_coordination_number": 4.62, "oxygen_bond_angstrom": 1.915, "share_of_its_oxygens_on_Si": 0.44, "share_of_its_oxygens_on_Hf": 0.11}}, "Si_O_Si_bridges": 44, "oxygens_on_one_Si": 8, "O_O_bonds": 0}, "structure_from_the_learned_potentials": {"cell_angstrom": [10.5, 10.5, 29.0], "elements": "O O Si O Si O Si O O O O Si O Si O O Si O O O O O O Si O O O O Si O O O Si Si Si O O Si O O Si O Si O O Si Si O O Si O Si Si O Si Si O O O O O O O O O O O Si O O Si Si Hf O O Hf O Hf Hf O O O O O O Hf O Hf O O O O O Hf Hf O Hf Hf O O Hf Hf O O Hf Hf Hf O O Hf O Hf O O O O O O Hf Hf O O O Hf O Hf O O O O O O O O O O O O Hf O O O Hf Hf Ce O O O O O O O O Ta Ce O Ce O O O Ce O O O O Ce Ta O Ce", "tags": "1110001100010010101011111100111101111010010011000101000010111001101101012222221122122222112122221221112112112121112222121212112111211111211211211111111111111111111111111", "positions_angstrom": [[7.319, 3.072, 10.308], [3.355, 5.65, 9.736], [2.35, 6.561, 10.651], [10.055, 2.446, 8.811], [4.059, 4.326, 5.861], [10.076, 6.903, 7.653], [5.493, 9.935, 10.605], [9.082, 0.534, 10.074], [9.13, 8.247, 5.774], [6.52, 6.773, 7.616], [8.006, 0.011, 5.706], [6.55, 5.942, 11.644], [5.602, 4.932, 5.795], [1.937, 6.441, 5.553], [1.432, 7.43, 9.595], [5.473, 0.71, 6.443], [10.47, 5.168, 11.889], [7.048, 4.171, 7.848], [1.481, 5.51, 11.523], [9.766, 10.467, 7.559], [2.107, 10.046, 13.188], [6.941, 10.286, 11.277], [5.137, 3.182, 11.815], [3.525, 1.361, 9.336], [3.487, 2.986, 9.541], [9.627, 6.375, 11.232], [3.003, 5.303, 5.015], [2.064, 6.485, 7.178], [8.558, 10.423, 11.457], [9.108, 4.785, 9.133], [1.287, 4.328, 8.889], [10.113, 4.966, 13.434], [3.913, 1.186, 6.287], [8.643, 7.61, 11.026], [7.556, 4.372, 9.354], [7.317, 7.322, 11.916], [5.65, 8.481, 9.804], [9.46, 9.825, 6.069], [6.707, 5.57, 10.057], [7.665, 1.368, 7.9], [1.809, 9.397, 5.81], [8.192, 7.807, 9.476], [6.841, 5.403, 6.792], [6.835, 9.361, 7.819], [9.283, 8.959, 11.596], [10.371, 3.832, 9.482], [6.793, 7.977, 8.675], [0.389, 10.054, 5.285], [3.007, 0.001, 5.578], [4.012, 3.076, 12.996], [3.948, 2.685, 5.569], [2.935, 4.352, 8.845], [1.074, 7.456, 8.013], [0.328, 6.162, 5.248], [9.141, 1.09, 8.575], [9.542, 6.713, 6.126], [2.976, 6.028, 18.466], [3.537, 4.511, 7.342], [4.984, 0.628, 9.57], [4.404, 10.047, 16.158], [2.986, 7.393, 11.877], [3.166, 1.264, 7.733], [1.465, 8.93, 7.373], [3.071, 1.849, 12.617], [3.357, 4.499, 13.395], [2.218, 7.992, 5.048], [4.391, 10.005, 11.809], [6.745, 3.199, 11.839], [8.254, 5.712, 6.013], [2.529, 0.635, 10.435], [6.946, 0.243, 6.949], [2.965, 0.32, 12.035], [9.966, 8.837, 23.548], [2.962, 2.34, 21.979], [8.211, 4.744, 23.974], [8.215, 0.93, 22.459], [9.96, 2.342, 21.976], [4.713, 0.93, 22.462], [4.868, 5.159, 18.711], [8.217, 1.555, 20.195], [2.963, 7.588, 21.963], [1.214, 9.982, 23.98], [6.421, 9.027, 17.864], [8.217, 9.986, 23.98], [9.964, 5.06, 22.16], [6.465, 8.838, 23.552], [6.463, 10.314, 22.17], [1.216, 6.175, 22.442], [7.331, 3.618, 15.636], [9.657, 4.056, 18.889], [4.711, 9.985, 23.985], [1.757, 3.454, 17.63], [9.969, 7.588, 21.96], [2.965, 3.593, 23.561], [6.464, 3.596, 23.556], [8.212, 2.3, 23.932], [2.93, 2.333, 19.871], [9.962, 3.594, 23.558], [9.966, 10.314, 22.164], [2.805, 8.876, 17.948], [4.658, 10.228, 18.118], [8.242, 5.433, 18.379], [4.715, 2.298, 23.936], [6.335, 6.505, 18.268], [6.461, 7.935, 19.744], [1.214, 0.929, 22.458], [10.106, 2.425, 19.92], [3.03, 1.004, 18.378], [1.214, 7.539, 23.918], [9.974, 7.904, 19.753], [1.214, 4.738, 23.976], [1.122, 5.033, 18.736], [4.68, 4.041, 17.052], [4.661, 8.927, 19.767], [6.464, 5.061, 22.154], [8.217, 7.546, 23.914], [6.459, 2.34, 21.976], [2.966, 5.058, 22.162], [2.943, 7.691, 19.76], [8.215, 6.178, 22.44], [8.257, 6.449, 20.156], [4.716, 4.742, 23.976], [1.268, 8.907, 20.003], [2.964, 8.836, 23.55], [1.218, 1.071, 20.304], [0.535, 2.312, 16.461], [1.21, 2.295, 23.933], [4.741, 6.46, 20.342], [1.346, 3.649, 20.206], [8.186, 8.996, 19.84], [6.466, 7.591, 21.962], [1.203, 6.413, 20.333], [10.21, 6.483, 18.216], [4.494, 3.606, 19.882], [0.418, 2.033, 14.423], [1.312, 0.321, 16.324], [4.718, 7.545, 23.914], [10.315, 1.375, 18.221], [6.304, 2.327, 19.824], [2.964, 10.313, 22.167], [4.553, 8.023, 14.265], [4.681, 1.141, 20.374], [4.714, 6.177, 22.441], [1.305, 10.279, 18.426], [10.17, 10.252, 14.541], [9.155, 0.598, 12.809], [8.231, 6.263, 16.548], [8.133, 9.446, 15.824], [7.361, 2.238, 12.932], [5.077, 6.059, 12.121], [6.828, 4.054, 18.925], [4.824, 2.657, 14.369], [6.212, 1.149, 18.195], [3.734, 6.482, 13.455], [8.976, 2.956, 14.181], [2.27, 6.771, 14.659], [10.216, 6.324, 15.295], [9.119, 1.362, 15.969], [10.056, 9.23, 18.133], [7.274, 4.675, 12.393], [2.829, 9.056, 15.26], [8.62, 7.317, 14.338], [0.473, 8.484, 15.263], [5.433, 5.748, 14.826], [10.117, 4.129, 15.938], [8.213, 10.448, 17.751], [5.565, 3.999, 15.441], [10.258, 3.74, 11.116], [6.943, 7.691, 15.529]]}, "structure_after_r2SCAN": {"cell_angstrom": [10.5, 10.5, 29.0], "elements": "O O Si O Si O Si O O O O Si O Si O O Si O O O O O O Si O O O O Si O O O Si Si Si O O Si O O Si O Si O O Si Si O O Si O Si Si O Si Si O O O O O O O O O O O Si O O Si Si Hf O O Hf O Hf Hf O O O O O O Hf O Hf O O O O O Hf Hf O Hf Hf O O Hf Hf O O Hf Hf Hf O O Hf O Hf O O O O O O Hf Hf O O O Hf O Hf O O O O O O O O O O O O Hf O O O Hf Hf Ce O O O O O O O O Ta Ce O Ce O O O Ce O O O O Ce Ta O Ce", "tags": "1110001100010010101011111100111101111010010011000101000010111001101101012222221122122222112122221221112112112121112222121212112111211111211211211111111111111111111111111", "positions_angstrom": [[7.449, 3.027, 10.135], [3.389, 5.654, 9.703], [2.427, 6.574, 10.641], [10.055, 2.446, 8.811], [4.059, 4.326, 5.861], [10.076, 6.903, 7.653], [5.512, 9.908, 10.595], [9.093, 0.523, 10.064], [9.13, 8.247, 5.774], [6.52, 6.773, 7.616], [8.006, 0.011, 5.706], [6.628, 5.788, 11.625], [5.602, 4.932, 5.795], [1.937, 6.441, 5.553], [1.452, 7.404, 9.599], [5.473, 0.71, 6.443], [10.57, 5.198, 11.886], [7.048, 4.171, 7.848], [1.612, 5.528, 11.612], [9.766, 10.467, 7.559], [2.039, 9.998, 13.04], [6.977, 10.182, 11.29], [5.209, 2.931, 11.59], [3.577, 1.369, 9.317], [3.576, 2.986, 9.522], [9.745, 6.371, 11.137], [3.003, 5.303, 5.015], [2.064, 6.485, 7.178], [8.59, 10.419, 11.445], [9.226, 4.792, 9.045], [1.357, 4.284, 8.905], [10.126, 5.021, 13.412], [3.913, 1.186, 6.287], [8.681, 7.555, 11.038], [7.694, 4.37, 9.277], [7.453, 7.124, 12.088], [5.648, 8.449, 9.811], [9.46, 9.825, 6.069], [6.934, 5.564, 10.056], [7.665, 1.368, 7.9], [1.809, 9.397, 5.81], [8.163, 7.803, 9.524], [6.841, 5.403, 6.792], [6.835, 9.361, 7.819], [9.275, 8.934, 11.57], [10.439, 3.816, 9.47], [6.793, 7.977, 8.675], [0.389, 10.054, 5.285], [3.007, 0.001, 5.578], [4.3, 2.883, 12.966], [3.948, 2.685, 5.569], [2.991, 4.341, 8.847], [1.074, 7.456, 8.013], [0.328, 6.162, 5.248], [9.141, 1.09, 8.575], [9.542, 6.713, 6.126], [3.135, 5.966, 17.973], [3.537, 4.511, 7.342], [5.019, 0.599, 9.554], [4.678, 10.18, 15.913], [3.146, 7.423, 11.809], [3.166, 1.264, 7.733], [1.465, 8.93, 7.373], [3.177, 1.775, 12.7], [3.96, 4.374, 13.59], [2.218, 7.992, 5.048], [4.404, 10.003, 11.788], [6.809, 2.998, 11.617], [8.254, 5.712, 6.013], [2.555, 0.688, 10.418], [6.946, 0.243, 6.949], [2.969, 0.31, 11.987], [10.134, 8.793, 23.06], [3.13, 2.296, 21.492], [8.379, 4.7, 23.487], [8.382, 0.886, 21.972], [10.128, 2.298, 21.489], [4.881, 0.886, 21.975], [5.075, 5.152, 18.211], [8.39, 1.511, 19.697], [3.13, 7.544, 21.475], [1.382, 9.938, 23.492], [6.637, 9.128, 17.637], [8.385, 9.942, 23.493], [10.132, 5.017, 21.672], [6.632, 8.795, 23.064], [6.63, 10.271, 21.683], [1.383, 6.132, 21.955], [7.646, 3.762, 15.277], [9.754, 4.044, 18.41], [4.878, 9.942, 23.498], [2.226, 3.163, 17.521], [10.137, 7.544, 21.472], [3.132, 3.549, 23.073], [6.631, 3.553, 23.068], [8.379, 2.256, 23.444], [3.035, 2.392, 19.341], [10.13, 3.55, 23.071], [10.133, 10.271, 21.676], [3.008, 8.837, 17.54], [4.908, 10.298, 17.94], [8.406, 5.455, 17.84], [4.883, 2.254, 23.448], [6.542, 6.525, 17.763], [6.654, 7.886, 19.318], [1.382, 0.885, 21.971], [10.264, 2.445, 19.452], [3.194, 0.888, 18.026], [1.382, 7.496, 23.431], [10.157, 7.861, 19.322], [1.382, 4.694, 23.488], [1.282, 4.944, 18.17], [4.972, 4.169, 16.465], [4.824, 8.867, 19.422], [6.632, 5.018, 21.667], [8.384, 7.502, 23.426], [6.627, 2.297, 21.488], [3.133, 5.014, 21.674], [3.106, 7.618, 19.283], [8.382, 6.135, 21.953], [8.416, 6.428, 19.664], [4.883, 4.698, 23.489], [1.451, 8.878, 19.577], [3.131, 8.793, 23.063], [1.368, 1.059, 19.841], [0.929, 2.296, 16.061], [1.377, 2.251, 23.445], [4.92, 6.401, 19.851], [1.422, 3.679, 19.801], [8.399, 8.988, 19.483], [6.634, 7.547, 21.474], [1.344, 6.376, 19.806], [10.332, 6.531, 17.743], [4.675, 3.574, 19.357], [0.78, 2.542, 14.103], [1.624, 0.394, 15.91], [4.885, 7.501, 23.426], [10.509, 1.366, 17.774], [6.483, 2.384, 19.371], [3.132, 10.269, 21.679], [4.821, 8.088, 14.006], [4.913, 1.091, 19.848], [4.882, 6.133, 21.954], [1.48, 10.26, 18.067], [10.33, 9.869, 14.334], [9.408, 0.54, 12.734], [8.475, 6.306, 15.927], [8.262, 9.564, 15.468], [7.544, 1.954, 12.536], [5.09, 5.929, 11.784], [6.998, 4.098, 18.464], [5.348, 2.393, 14.143], [6.454, 1.217, 17.76], [4.043, 6.51, 13.333], [9.219, 2.732, 13.721], [2.56, 6.628, 14.488], [10.767, 6.394, 15.2], [9.504, 1.45, 15.497], [10.203, 9.254, 17.72], [7.226, 4.44, 12.366], [3.145, 9.16, 15.144], [9.413, 7.852, 14.017], [1.009, 8.441, 15.322], [5.897, 5.938, 14.397], [11.167, 4.551, 16.196], [8.379, 10.478, 17.53], [5.898, 4.084, 14.911], [10.323, 3.767, 11.115], [7.386, 7.746, 14.802]]}, "run_times": ["melt and quench of 2 cells with the learned potential PET-MAD, 64 runs (169 atoms): 2,068 to 5,326 s each on 4 vCPUs (AMD EPYC, Intel Xeon).", "r²SCAN relaxation, 127 runs (169 atoms): 461 to 5,617 s each on 16 vCPUs (AMD EPYC, Intel Xeon).", "HSE06 single point, 4 runs (169 atoms): 771 to 1,297 s each on 16 vCPUs (AMD EPYC, Intel Xeon)."]}